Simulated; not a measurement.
{"material": "CuAu(101) on TiN(001) (rock salt structure)", "family": "metal films on conducting carbides and nitrides", "design": {"metal": "CuAu(101)", "substrate": "TiN(001)"}, "interface": "CuAu(101) on TiN(001) (rock salt structure)", "metal_structure": "L1₀", "model": "A clean film on a clean face, at 0 K. It is strained to a common cell with at least six of its atoms to a layer, and never to a smaller one or a multiple of that, even where the two lattices match, so it usually meets the face at many different sites. The work of adhesion is the work to part them, or twice the metal's surface energy if that is less. The contact angle follows from it by the Young–Dupré equation.", "method": "r²SCAN+rVV10 with PAW at 450 eV, in the DFT code. The learned potential PET-MAD searched for the face's reconstruction and the film's placing, and DFT relaxed the lowest that it found, with the ceramic's lower half held and the film's outer layers rigid. There is no dipole correction. Each material's crystal and surface energy, and an insulator's band edges, were calculated once beforehand, and aren't among this design's timed runs.", "check_against_measurements": {"summary": "The work of adhesion was compared with published wetting, mostly read at second hand (Samsonov 1980, Xiao 1996, Nicholas 1998, Frage 2002, and others). Nearly all is of liquid drops, whose works were divided by 0.78, the median ratio of the liquids' measured tensions to the calculated surface energies. Only six pairs on these crystals were scored, too few for a verdict. Changes between Ag, Cu, Co and Ni on TiN were 0.89 J/m² off, against 1.68 for predicting none. The one change of substrate was 2.7 J/m² off, against a single doubtful angle for Co on ZrN, so the least change is supported only for a change of metal. On TiN and TiC, Ag, Cu, Co and Sn came out 0.5 to 1.2 J/m² too high. Pairs that reacted in the laboratory or were disputed were left out, though some are allowed here, such as Co on TiC. The angle was not scored, and the height is unchecked. Those six are all on the rock salt structure. Two that were found later, Cu on Mo₂C and Ag on Ti₂SnC, were missed by 0.1 and 0.2 J/m². The second was calculated to wet fully, so its value is just twice silver's surface energy. The other structures are unchecked, as are films of Sb, Bi and compounds.", "properties": {"work of adhesion": {"bar": "missed, with an error in a change of 1.30 J/m² where at most 0.45 was allowed, on 4 independent changes where 8 were needed", "least_change_taken_as_resolved": "1.5 J/m²"}}}, "known_limit": "The work to part is the strained film's, while the metal's surface energy is the unstrained one. The contact angle, the cap on the work of adhesion and any interface energy therefore mix the two, and may be biased where the strain changes the film's area by over 5%, as it does in this cell. The size of that bias wasn't calculated.", "warnings": ["The film is perfectly ordered, and none of its elements is let gather at a face. Its contact angle is only formal."], "work_of_adhesion_J_per_m2": 1.72, "work_to_part_J_per_m2": 1.72, "work_to_part_before_sides_relax_J_per_m2": 2.23, "work_to_part_by_PET_MAD_J_per_m2": 0.88, "given_back_as_sides_relax_J_per_m2": {"film": 0.14, "ceramic": 0.37}, "contact_angle_degrees": 77, "metal_surface_energy_J_per_m2": 1.41, "ceramic_surface_energy_mean_of_both_faces_J_per_m2": 1.86, "first_layer_above_highest_ceramic_atom_angstrom": 2.62, "first_layer_to_nearest_ceramic_atom": {"Au–Ti": {"least_angstrom": 2.78, "mean_angstrom": 2.99, "film_atoms": 3, "film_atoms_near_the_least": 3, "near_means_within_angstrom": 0.35}, "Au–N": {"least_angstrom": 2.95, "mean_angstrom": 3.14, "film_atoms": 3, "film_atoms_near_the_least": 2, "near_means_within_angstrom": 0.35}, "Cu–Ti": {"least_angstrom": 2.8, "mean_angstrom": 2.83, "film_atoms": 3, "film_atoms_near_the_least": 3, "near_means_within_angstrom": 0.35}, "Cu–N": {"least_angstrom": 2.01, "mean_angstrom": 2.72, "film_atoms": 3, "film_atoms_near_the_least": 1, "near_means_within_angstrom": 0.35}}, "in_the_top_angstrom_of_a_cell_of_the_bare_face": "1 N and 1 Ti", "area_angstrom2": 35.7, "film_principal_strains": [-0.01, -0.0686], "angle_as_laid_between_film_shortest_in_plane_bond_and_face_shortest_repeat_degrees": 11.3, "k_mesh": [6, 3, 1], "crystals": ["CuAu is indexed in P4/mmm, with a = 2.845 Å, c = 3.533 Å, as DFT relaxed it. It started from the Crystallography Open Database's entry 9004223, which PET-MAD relaxed first."], "structure_relaxed_by_PET_MAD": {"cell_angstrom": [[2.988, 2.988, 0.0], [-5.975, 5.975, 0.0], [0.0, 0.0, 27.048]], "elements": ["Ti", "Ti", "Ti", "Ti", "N", "N", "N", "N", "Ti", "Ti", "Ti", "Ti", "N", "N", "N", "N", "Ti", "Ti", "Ti", "Ti", "N", "N", "N", "N", "Ti", "Ti", "Ti", "Ti", "N", "N", "N", "N", "Cu", "Cu", "Cu", "Au", "Au", "Au", "Cu", "Cu", "Cu", "Au", "Au", "Au", "Cu", "Cu", "Cu", "Au", "Au", "Au", "Cu", "Cu", "Cu", "Au", "Au", "Au"], "positions_angstrom": [[-1.494, 4.481, 5.66], [-1.494, 7.469, 5.66], [1.494, 1.493, 5.66], [1.494, 4.481, 5.66], [-2.988, 5.975, 5.5], [2.987, 2.987, 5.5], [-0.0, 2.987, 5.5], [-0.0, 5.975, 5.5], [-2.988, 2.988, 7.657], [-2.988, 5.975, 7.657], [0.0, 0.0, 7.657], [-0.0, 2.988, 7.657], [-1.494, 4.481, 7.657], [-4.482, 4.481, 7.657], [1.494, 1.494, 7.657], [-1.494, 1.494, 7.657], [-1.489, 4.477, 9.756], [-4.483, 4.482, 9.755], [1.486, 1.501, 9.757], [-1.496, 1.495, 9.771], [-2.987, 5.976, 9.807], [-0.001, 0.002, 9.809], [0.0, 2.988, 9.83], [-2.985, 2.986, 9.809], [-0.023, 5.998, 11.861], [-2.988, 5.975, 11.884], [3.009, 2.967, 11.86], [-0.001, 2.988, 11.936], [-1.495, 4.485, 11.837], [-1.494, 7.47, 11.862], [1.496, 1.494, 11.836], [1.493, 4.482, 11.922], [1.49, 4.484, 13.988], [-0.503, 6.484, 14.738], [-2.506, 8.486, 14.743], [2.006, 6.954, 14.707], [-0.011, 8.977, 14.72], [-2.032, 10.992, 14.721], [2.896, 5.917, 17.049], [0.915, 7.895, 17.038], [-1.096, 9.906, 17.042], [0.42, 5.403, 16.983], [-1.586, 7.404, 17.049], [-3.589, 9.413, 16.984], [1.269, 4.291, 19.332], [-0.723, 6.283, 19.332], [-2.714, 8.275, 19.332], [1.767, 6.781, 19.332], [-0.225, 8.773, 19.332], [-2.217, 10.764, 19.332], [2.444, 5.467, 21.548], [0.453, 7.458, 21.548], [-1.539, 9.45, 21.548], [-0.045, 4.969, 21.548], [-2.037, 6.96, 21.548], [-4.029, 8.952, 21.548]]}, "structure_relaxed_by_DFT": {"cell_angstrom": [[2.988, 2.988, 0.0], [-5.975, 5.975, 0.0], [0.0, 0.0, 27.048]], "elements": ["Ti", "Ti", "Ti", "Ti", "N", "N", "N", "N", "Ti", "Ti", "Ti", "Ti", "N", "N", "N", "N", "Ti", "Ti", "Ti", "Ti", "N", "N", "N", "N", "Ti", "Ti", "Ti", "Ti", "N", "N", "N", "N", "Cu", "Cu", "Cu", "Au", "Au", "Au", "Cu", "Cu", "Cu", "Au", "Au", "Au", "Cu", "Cu", "Cu", "Au", "Au", "Au", "Cu", "Cu", "Cu", "Au", "Au", "Au"], "positions_angstrom": [[-1.494, 4.481, 5.66], [-1.494, 7.469, 5.66], [1.494, 1.493, 5.66], [1.494, 4.481, 5.66], [-2.988, 5.975, 5.5], [2.987, 2.987, 5.5], [-0.0, 2.987, 5.5], [-0.0, 5.975, 5.5], [-2.988, 2.988, 7.657], [-2.988, 5.975, 7.657], [0.0, 0.0, 7.657], [0.0, 2.988, 7.657], [-1.494, 4.481, 7.657], [-4.482, 4.481, 7.657], [1.494, 1.494, 7.657], [-1.494, 1.494, 7.657], [-1.492, 4.479, 9.756], [-4.482, 4.481, 9.759], [1.491, 1.496, 9.757], [-1.495, 1.493, 9.788], [-2.988, 5.975, 9.809], [-0.0, -0.0, 9.816], [-0.001, 2.987, 9.816], [-2.988, 2.988, 9.816], [-0.024, 5.999, 11.883], [-2.988, 5.975, 11.909], [3.01, 2.965, 11.883], [-0.002, 2.986, 11.9], [-1.5, 4.487, 11.816], [-1.494, 7.469, 11.867], [1.498, 1.489, 11.816], [1.492, 4.48, 11.911], [1.467, 4.472, 13.918], [-0.526, 6.465, 14.598], [-2.526, 8.465, 14.604], [1.984, 6.938, 14.671], [-0.032, 8.958, 14.69], [-2.052, 10.974, 14.677], [2.93, 5.947, 17.007], [0.945, 7.927, 16.994], [-1.063, 9.936, 16.994], [0.45, 5.434, 16.84], [-1.557, 7.433, 16.935], [-3.558, 9.441, 16.845], [1.267, 4.284, 19.237], [-0.724, 6.276, 19.237], [-2.716, 8.268, 19.237], [1.765, 6.774, 19.237], [-0.227, 8.766, 19.237], [-2.218, 10.758, 19.237], [2.443, 5.46, 21.453], [0.451, 7.452, 21.453], [-1.541, 9.443, 21.453], [-0.047, 4.962, 21.453], [-2.039, 6.954, 21.453], [-4.03, 8.945, 21.453]]}, "run_times": ["search of a film's placings with PET-MAD (56 atoms): 62 s on 16 vCPUs (AMD EPYC).", "r²SCAN+rVV10 relaxation of a slab, 5 runs (24 to 56 atoms): 41 to 111 s each on 16 vCPUs (AMD EPYC)."]}